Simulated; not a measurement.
{"fragment": "CH3C(O)CHC(CH2)O", "formula": "C5H6O2", "face": "Rh(100)", "about": "Part of a network of reactions for the thermal atomic layer deposition of Rh on itself. The slab was cut from the crystal at rev-vdW-DF2's lattice (a = 3.811 Å), and is 7.6 Å thick, with its lowest 60% of atoms held. In rev-vdW-DF2 its surface energy is 14% above that of the lowest face that was tried, (111). In rev-vdW-DF2's tests of this slab with Cl, CO and an adatom, a finer k-mesh than the energies' moved an energy of adsorption by up to 0.01 eV (0.6%), a wider cell (where the site was the same) by 0.007 eV (0.4%), and more held layers by 0.02 eV (1.1%), where the percentages are of those energies' mean size.", "method": "Plane-wave PAW DFT. rev-vdW-DF2 made the structures and vibrations, from starts that learned potentials proposed, and r²SCAN+rVV10, optB88-vdW and RPBE are single points on those structures. optB88-vdW is close kin to rev-vdW-DF2, so their agreement shows little, and RPBE has no dispersion, so it binds large fragments too weakly. A star marks what is adsorbed. Each fragment is alone in its cell on a clean face, where a film that grows is crowded and rough. Energies are electronic, with no zero-point energy unless they say so. The slab is Rh80, with its lowest 48 atoms held, in a cell of 1.16 nm² by 25 Å, with a dipole correction. Its k-mesh is 2×2 shifted for structures and 3×3 for energies, which are extrapolated from a Gaussian smearing of 0.2 eV. Each energy had a search for lower electronic states. rev-vdW-DF2's also tested for a magnet, and the other methods have spin only where it found one. Free molecules and solids were relaxed in rev-vdW-DF2 too, in cells and meshes of their own, and each method has one cutoff for them and the slab. Atoms count as bonded within 1.22 times the sum of their covalent radii plus 0.1 Å, and hollows of different stacking aren't told apart. Wavenumbers are with the slab held still, so by the reduced mass the stretch of a bond to one of its atoms is too low, by up to about half where that atom is much the lighter.", "search": "The learned potential PET-MAD relaxed 112 starts, which were made by docking it at random sites. It then tried 96 changes to the lowest. Another learned potential relaxed 144 more starts. DFT relaxed 5 of the proposed structures.", "known_errors": ["Against 9 binding energies of H, O and small molecules on Ru, Rh and Ir, derived from measurements, the mean absolute error was 0.33 eV (29% of the mean size) in rev-vdW-DF2, 0.49 (43%) in r²SCAN+rVV10, 0.33 (29%) in optB88-vdW and 0.29 (25%) in RPBE. In rev-vdW-DF2, all of them were too strong. RPBE's error is mostly that of NH₃ and two alkanes, which it binds too weakly or not at all. In rev-vdW-DF2, 7 differences between them of over 0.2 eV (0.61 on average) were 25% off, and 100% had the right sign. So rev-vdW-DF2 missed our pass mark (0.2 eV and 25%, with differences under 50% off and 85% right in sign). Trends between faces are barely tested. No measured case had a halogen, a precursor or a large ligand, or was on Mo or a compound.", "A random 75 early fragments were searched again, about three times as hard and from another seed. In rev-vdW-DF2 that found a state over 0.1 eV lower (3% of a mean formation energy) in 6 of them, by at most 0.8 eV. The larger ones among them had had about 50 to 65 starts on PET-MAD, where later ones have 112."], "first_starts_that_became_something_else_on_PET-MAD": {"cyclo[C(O)CH(C(CH3)(O))CH2]*": 3, "CH3C(O)CHC(CH)O* + H*": 1}, "formation_energy_eV": {"reaction": "5 CH4(g) + 2 H2O(g) → CH3C(O)CHC(CH2)O* + 9 H2(g)", "rev-vdW-DF2": 3.81, "r²SCAN+rVV10": 4.05, "optB88-vdW": 3.73, "RPBE": 6.57, "range": "2.84 eV, 63% of their mean size (0.32 eV without RPBE)", "signs": "agree"}, "in_rev-vdW-DF2": {"bonded": "C to 1 Rh (×3); O to 2 Rh (×2)", "bonds_to_the_slab_Å": {"C1–Rh(s)": [2.14], "O5–Rh(s)": [2.08, 2.19], "C6–Rh(s)": [2.1], "C8–Rh(s)": [2.19], "O13–Rh(s)": [2.11, 2.13]}, "own_bonds_Å": {"C1–C4": 1.43, "C4–O5": 1.35, "C4–C6": 1.45, "C6–C8": 1.51, "C8–C9": 1.52, "C8–O13": 1.38}, "bader_charge_e": -0.91, "bader_charges_e": {"C1": -0.1, "C4": 0.53, "O5": -1.01, "C6": -0.1, "C8": 0.48, "C9": 0.02, "O13": -0.97}, "work_function_eV": {"clean": 5.37, "with_it": 4.74}, "d_band_centre_of_the_bonded_atoms_when_clean_eV": -1.69, "largest_move_of_a_slab_atom_Å": 0.24, "wavenumbers_cm-1": "138 146 160 203 214 231 300 320 351 401 410 486 508 533 594 619 702 778 840 874 906 936 965 997 1096 1125 1185 1232 1335 1342 1415 1419 1423 2915 2981 2998 3006 3045 3092", "poses_and_their_eV_above_it_on_the_structures_mesh": [["C to 1 Rh (×3); O to 2 Rh (×2)", 0.0], ["C to 1 Rh (×2); O to 2 Rh (×2)", 0.08], ["C to 1 Rh (×2); C to 2 Rh; O to 2 Rh; O to 1 Rh", 0.26], ["C to 2 Rh (×2); C to 1 Rh (×2); O to 1 Rh (×2)", 0.31]], "structure_Å": "C1 0.00 0.00 2.19; H2 0.52 0.90 2.55; H3 -0.97 -0.20 2.67; C4 0.83 -1.14 1.94; O5 2.13 -0.95 1.63; C6 0.43 -2.54 2.00; H7 -0.44 -2.82 2.61; C8 1.58 -3.51 1.93; C9 2.57 -3.53 3.08; H10 2.99 -2.53 3.26; H11 3.39 -4.23 2.87; H12 2.05 -3.87 3.99; O13 1.18 -4.80 1.61; Rh(s) -0.25 0.28 0.09; Rh(s) 2.51 0.34 0.05; Rh(s) 2.52 -2.56 0.20; Rh(s) -0.25 -2.43 0.02; Rh(s) 2.55 -5.20 0.05; Rh(s) -0.25 -5.12 0.07"}, "run_times": ["a search for a fragment's poses with the learned potential PET-MAD (93 atoms): 854 s on 16 vCPUs (AMD EPYC).", "relaxations with a learned potential, and not DFT (93 atoms): 37 s on one shared H100.", "rev-vdW-DF2 relaxation of a slab, 6 runs (80 to 93 atoms): 67 to 256 s each on 16 vCPUs (AMD EPYC, Intel Xeon).", "rev-vdW-DF2 single point on a slab, with a search for lower electronic states, 4 runs (80 to 93 atoms): 36 to 689 s each on 16 vCPUs (AMD EPYC, Intel Xeon).", "r²SCAN+rVV10 single point on a slab, with a search for lower electronic states, 2 runs (80 to 93 atoms): 157 to 338 s each on 16 vCPUs (AMD EPYC).", "optB88-vdW single point on a slab, with a search for lower electronic states, 2 runs (80 to 93 atoms): 81 to 129 s each on 16 vCPUs (AMD EPYC, Intel Xeon).", "RPBE single point on a slab, with a search for lower electronic states, 2 runs (80 to 93 atoms): 79 to 153 s each on 16 vCPUs (Intel Xeon).", "rev-vdW-DF2 force constants of an adsorbate by finite differences in the DFT code, 3 runs (93 atoms): 543 to 1,393 s each on 16 vCPUs (AMD EPYC, Intel Xeon)."]}